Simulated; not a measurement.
{"formula": "Sr2ZnCoO2S2", "space_group": "P3m1", "property": "magnetic ordering temperature, exchange couplings and magnons", "method": {"name": "r²SCAN fit to collinear orders' energies, with a classical Monte Carlo", "program": "The DFT code and UppASD 6.0.2", "known_error": "On insulators in our tests, it came within a quarter of the measured ordering temperature for 8 of 17, and was mostly too high."}, "notes": ["These values belong to the calculated collinear order, which may well not be the real one, and another order would have others.", "The couplings are from the energies of collinear orders, with the relaxed crystal held. 14 runs were made, in cells of up to 32 atoms. The k-meshes have 18 to 36 points.", "The model leaves out anisotropy, which can hold a collinear order against a small gain.", "The Curie–Weiss temperature is much rougher than an ordering temperature, and can have the wrong sign where couplings compete.", "A coupling's neighbours are the number of such pairs that an atom of its first site has, on average.", "With the same couplings, quantum spins S would have mean-field and Curie–Weiss temperatures (S + 1)/S times as large as these classical ones.", "The remaining notes are on the crystal's structure and ground state.", "r²SCAN can choose the wrong magnetic order, or give one to a crystal that really has none.", "r²SCAN puts the magnetic metals Cr, Fe and Co too low in energy beside many of their compounds, so this crystal's energy above the hull may be too high."], "caution": "Some of these results are doubtful; see the notes after them.", "structure": {"cell": {"a": 3.908, "c": 11.4}, "sites": [["Sr", "1a", 0, 0, 0], ["Sr", "1b", "1/3", "2/3", 0.4911], ["Zn", "1c", "2/3", "1/3", 0.7273], ["Co", "1c", "2/3", "1/3", 0.2311], ["O", "1c", "2/3", "1/3", 0.0687], ["O", "1c", "2/3", "1/3", 0.5624], ["S", "1a", 0, 0, 0.2946], ["S", "1b", "1/3", "2/3", 0.8029]], "relaxed_in": "r²SCAN", "starting_structure": "a calculated one from the Open Quantum Materials Database"}, "values": {"neel_temperature_K": null, "mean_field_temperature_K": null, "curie_weiss_temperature_K": -108, "model_keeps_the_order": false, "magnon_bandwidth_meV": null, "mean_spins_with_what_they_induce_μB": {"Co": 3.0}, "chief_couplings": [{"pair": "Co–Co", "distance_Å": 3.91, "neighbours": 6, "spins": "67% opposed", "J_meV": -4.5}, {"pair": "Co–Co", "distance_Å": 6.77, "neighbours": 6, "spins": "33% opposed", "J_meV": 0.35}, {"pair": "Co–Co", "distance_Å": 7.82, "neighbours": 6, "spins": "67% opposed", "J_meV": -0.5}]}, "ground_state": {"method": "r²SCAN", "program": "dft", "energy_above_hull_meV_per_atom": 5, "magnetic_order": "antiferromagnetic"}, "notes_on_the_results": {"notes": ["They are fitted to E = −Σ J e·e over pairs of unit vectors, so a positive J favours parallel spins. There are 4 couplings, out to 11.4 Å, which take in those of longer bonds. Of the couplings, 1 is too small to tell from none, and taken as none. The fit misses the energies by 0.07 meV per spin, where those energies span 19 meV per spin.", "All of one atom's couplings add up to: Co +10.7 meV. In such a sum each counts as positive where it favours this order. In the model, parallel spins lie 19 meV per spin above this order, with the structure held.", "Cooled in UppASD, the model ends in a spiral or canted state, 3.2 meV per spin below this order. That gain is 37.5% of the cooled state's energy. In that state the Co–Co pairs at 3.91 Å that are parallel in this order have a mean cosine of −0.50, and the Co–Co pairs at 3.91 Å that are opposed in this order have a mean cosine of −0.50.", "In a classical Monte Carlo (UppASD) the cooled state orders at 27 K, against 66 K in mean field. Since that state isn't the collinear order that was calculated, neither of its temperatures is given as a value. In one direction its order has next to no stiffness, since its layers or chains are hardly coupled or since couplings cancel, and a lone layer or chain of such spins never quite orders. So the Monte Carlo's figure is only an estimate: the temperature at which the order spreads across the finite sample that was simulated, or across one of its layers. Whether and where the real crystal orders would depend on its anisotropy and on quantum fluctuations, which are left out.", "The remaining notes are on the crystal's structure and ground state.", "A non-collinear magnetic order, of which none was calculated, is likely to be lower.", "Without a U, the gap in r²SCAN of a compound with moments on an open d shell can be several times too narrow."]}, "run_times": {"this_property": ["r²SCAN single point, 8 runs (32 atoms, spin-polarised): from 9 s to 29 s (both of those: 18 k-points) on 16 vCPUs (AMD EPYC), summing to 2.4 min.", "r²SCAN single point, 6 runs (16 atoms, spin-polarised): from 22 s to 40 s (both of those: 36 k-points) on 4 vCPUs (AMD EPYC), summing to 3.1 min.", "UppASD, classical Heisenberg Monte Carlo temperature scan with the model's ground state (4 spins and 36 couplings per cell, supercells of some thousands of spins): 2.1 min on 16 vCPUs (AMD EPYC).", "Together these used 84 vCPU-minutes."]}}